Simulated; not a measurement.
{"formula": "AlTi4S8", "space_group": "F-43m", "property": "magnetic ground state among collinear orders", "method": {"name": "r²SCAN", "program": "dft", "known_error": "On metals with no moment on V to Ni or in an f shell in our tests, it told rightly whether a magnet has a net moment or is an antiferromagnet in 4 of 7, gave moments to 7 of 18 that have no magnetic order, and made weak magnets' moments several times too large. Its competing phases and elements may have used any of our builds. Put on one zero, their energies agreed within 0.13 meV per atom in nine of ten, but about one magnetic run in fifty ended in another state."}, "notes": ["The moments are spins alone, and a site's is that within a sphere whose radius is about 0.4 of its atom's shortest bond.", "Without a U, r²SCAN can turn an insulating sulfide or selenide with moments into a metal, as r²SCAN did GaV₄S₈ in our tests, though most such metals had no gap in HSE06 either.", "r²SCAN can give a metal moments that are too large, or that the real one lacks, and can choose the wrong order."], "caution": "Some of these results are doubtful; see the notes after them.", "structure": {"cell": {"a": 9.996}, "sites": [["Al", "4a", 0, 0, 0], ["Ti", "16e", 0.3875, 0.3875, 0.3875], ["S", "16e", 0.1312, 0.1312, 0.1312], ["S", "16e", 0.6242, 0.6242, 0.6242]], "relaxed_in": "r²SCAN", "starting_structure": "a calculated one, made by putting other elements into a structure from the Materials Project or the Crystallography Open Database and relaxing it with the learned potential PET-OMat"}, "values": {"magnetic_order": "antiferromagnetic", "kind_of_order_is_decided_in_this_method": true, "net_moment_μB_per_formula_unit": 0.0, "site_moments_μB": {"Ti": [0.49, -0.49]}, "list_of_orders": [{"order": "the ground state's order (spins opposed in none of the Ti–Ti pairs at 3.18 Å, 2/3 at 3.89 Å and 2/3 at 6.13 Å)", "energy_meV_per_magnetic_atom": -13.8}, {"order": "parallel spins", "energy_meV_per_magnetic_atom": 0}, {"order": "spins opposed in 2/3 of the Ti–Ti pairs at 3.18 Å, 2/3 at 3.89 Å and 1/3 at 6.13 Å (0.4 μB on Ti)", "energy_meV_per_magnetic_atom": 29}, {"order": "spins opposed in 2/3 of the Ti–Ti pairs at 3.18 Å, 2/3 at 3.89 Å and 2/3 at 6.13 Å (0.3 μB on Ti)", "energy_meV_per_magnetic_atom": 33}]}, "ground_state": {"method": "r²SCAN", "program": "dft", "energy_above_hull_meV_per_atom": 0}, "notes_on_the_results": {"notes": ["By their coarse meshes of k-points, the list's energies can be several meV off.", "Spins are parallel out to 3.18 Å, and opposed in 2/3 of the Ti–Ti pairs at 3.89 Å. The spins form (100) layers 2.2 to 2.7 Å apart, two up and two down.", "This is the lowest state found from seven collinear starts. The list's distances and energies, per Ti, are from rougher runs with fewer k-points, on the structure relaxed from parallel spins. With the full k-points, and relaxed only where that promised a gain, this state lies 14.2 meV per Ti below parallel spins. Relaxing this order promised next to no gain, so its structure is the one to which the parallel start relaxed. The list leaves out further states, from +35 up."]}}